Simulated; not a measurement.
{"formula": "LaAcO2(O2)", "space_group": "Cm", "property": "band gap", "method": {"name": "HSE06, without phonons or spin–orbit coupling, but for the values that name the coupling", "program": "dft", "known_error": "In our tests on crystals other than halides to which it gave 4 to 6 eV, HSE06 missed 14 measured band gaps by 0.4 eV on average, nearly always too narrow, and 28 edges of absorption by as much, either way."}, "notes": ["HSE06's band edges were sought on its k-mesh, at points where the ground state's bands lie at or near their edges, and where its own levels pointed to a narrower gap. So a place that symmetry doesn't fix is usually taken from those bands, and is only rough.", "The change that spin–orbit coupling makes to the gap is from HSE06 made self-consistent with it.", "Coordinates of k are in the reciprocal axes of the conventional cell."], "values": {"band_gap_eV": 5.25, "gap_type": "indirect", "valence_top_at": "near k = (0.7, 0, 0.37)", "conduction_bottom_at": "near k = (0.17, 0, −0.33)", "least_direct_gap_eV": 5.46, "least_direct_gap_at": "near k = (1, 0.32, −0.5)", "band_gap_with_spin_orbit_eV": 5.18, "least_direct_gap_with_spin_orbit_eV": 5.37}, "structure": {"cell": {"a": 6.935, "b": 4.206, "c": 6.79, "beta": 97.61}, "sites": [["La", "2a", 0, 0, 0], ["Ac", "2a", 0.4005, 0, 0.4638], ["O", "2a", 0.0447, 0, 0.3603], ["O", "2a", 0.3527, 0, 0.0852], ["O", "2a", 0.6299, 0, 0.81], ["O", "2a", 0.7724, 0, 0.6644]], "relaxed_in": "r²SCAN", "starting_structure": "a calculated one from the Alexandria database"}, "ground_state": {"method": "r²SCAN", "program": "dft", "energy_above_hull_meV_per_atom": 8, "band_gap_eV": 3.85, "band_gap_with_spin_orbit_eV": 3.82, "magnetic_order": "none"}, "run_times": {"this_property": ["HSE06 single point with band energies, 2 runs (6 atoms): 8 s (63 k-points, bands at 11 k-points) and 13 s (42 k-points, bands at 3 k-points) on 16 vCPUs.", "HSE06+SOC single point with band energies (6 atoms, 42 k-points, bands at 3 k-points): 4.5 min on 16 vCPUs (AMD EPYC).", "Together these used 78 vCPU-minutes."]}}